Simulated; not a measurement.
{"material": "amorphous SiO₂/largely crystalline HfO₂ with an oxide layer of Na", "family": "dipole layers between amorphous silica and largely crystalline hafnia", "design": {"dopant": "Na", "codopant": null, "share": 50}, "added_cations_1e14_per_cm2": {"Na": 7.26}, "method": "Learned potentials made this structure. NEP89 quenched the two films, and PET-MAD relaxed them, and then, with every mass set to 25 u, melted the middle of the stack at 5000 K, held it at 3200 K for 4.5 ps, cooled it to 1400 K in 9 ps and then to 100 K, and relaxed it. r²SCAN at 500 eV (PAW, Γ point, dipole correction) then relaxed it for up to 12 steps, towards 0.12 eV/Å. Atoms tagged 0 stayed where the potentials put them, and those tagged 2 moved as one body. The undoped stacks' and crystalline oxides' values were calculated beforehand in the DFT code, with the same PAW files. A threshold shift is the vacuum step of a blank, which is the same stack with a layer of HfO₂, less this stack's.", "check_against_measurements": "This method missed its check: for six elements, differences between mean shifts were 0.32 V off, where 0.25 was allowed and predicting no change gives 0.44. That supports a large change's direction, and not its size. The other quantities are unchecked. No measured shift was compared for Na.", "limits": "There is no silicon channel, gate metal or fixed charge, and the layer was put at the interface by hand. The potentials have no explicit long-range electrostatics. PET-MAD's energies favour large dipoles more than r²SCAN's do, so it probably exaggerates differences between layers. The slab's free faces can set its gap. The melt's height is fixed by an assumed volume for each oxide, which the added thickness mostly repeats.", "note": "This is one small glass. Its step scatters from glass to glass by 0.6 to 1.2 V, depending on the layer, so only the mean of many is a prediction. A state's shares are as the DFT code divides it among the atoms, and another division would give other shares.", "zero_of_the_shifts": "The blank only adds HfO₂ to HfO₂, which should shift nothing, yet its vacuum step lies 0.26 ± 0.05 V from that of the stack with no layer, for an unknown cause. So the zero of these shifts is unsure by about that much, and those from the blank were mostly more negative than the measured ones.", "threshold_shift_of_all_cells_V": {"mean": -1.595, "standard_error": 0.097, "cells": 127, "mean_from_the_stack_with_no_layer": -1.33}, "r2SCAN": {"vacuum_step_hafnia_less_silica_eV": 1.625, "slab_gap_eV": 2.608, "highest_filled_state_shares": {"Si": 0.0, "O": 0.95, "Hf": 0.05, "Na": 0.0}, "lowest_empty_state_shares": {"Si": 0.24, "O": 0.68, "Hf": 0.0, "Na": 0.08}, "threshold_shift_V": -3.538, "largest_force_left_eV_per_angstrom": 0.095, "dopants": {"Na": {"effective_coordination_number": 4.13, "oxygen_bond_angstrom": 2.363, "share_of_its_oxygens_on_Si": 0.54, "share_of_its_oxygens_on_Hf": 0.65}}, "Si_O_Si_bridges": 42, "oxygens_on_one_Si": 12, "O_O_bonds": 0}, "structure_from_the_learned_potentials": {"cell_angstrom": [10.5, 10.5, 28.0], "elements": "Si Si O O O O Si Si O Si Si Si O O Si O O O O O Si Si Si O Si Si O O Si Si O Si O O O O O Si Si O O O O O O O O O O O Si O Si O O O Si O O O Si O O O O O O O O Si Si O O O O O O O O Hf Hf O Hf Hf O O Hf O O Hf Hf O O O Hf O O O O O O O Hf O O Hf Hf Hf Hf O O Hf Hf O O O Hf Hf O O O O O O Hf O O Hf Hf O O O O Hf O O Hf O O O Hf O Hf O O Na O Na Na Na O O Na Na Na Na", "tags": "010100010111011111010101011000001110111100011011101101011010000110011010122222112222222112211212121211111112222112212221112122121212211111221111111111111111", "positions_angstrom": [[0.085, 1.847, 6.308], [1.046, 8.252, 9.377], [5.733, 1.923, 8.97], [1.781, 4.181, 11.368], [9.48, 2.924, 5.676], [9.494, 8.159, 6.247], [8.336, 3.964, 6.303], [2.235, 8.785, 13.161], [6.788, 7.422, 6.018], [3.391, 4.284, 11.147], [6.876, 1.651, 10.141], [5.42, 3.731, 15.155], [6.843, 3.628, 5.729], [1.083, 7.666, 13.206], [4.397, 7.398, 11.232], [6.445, 3.241, 13.863], [6.358, 5.139, 12.11], [10.021, 3.399, 12.482], [8.656, 5.58, 6.199], [1.619, 10.288, 12.817], [0.212, 9.227, 6.599], [0.453, 3.128, 11.273], [4.4, 2.756, 8.575], [8.511, 6.012, 19.083], [8.275, 7.118, 6.679], [8.742, 7.436, 9.82], [1.212, 9.34, 10.555], [4.267, 8.167, 5.236], [3.259, 9.254, 5.986], [3.869, 7.798, 8.355], [1.657, 8.867, 5.875], [5.261, 3.991, 5.99], [6.913, 0.281, 10.986], [8.18, 6.462, 10.991], [0.427, 5.666, 14.993], [4.216, 2.88, 5.364], [5.825, 7.535, 11.966], [8.156, 9.932, 11.663], [7.102, 6.541, 12.255], [3.542, 3.568, 9.676], [1.594, 2.156, 5.758], [10.28, 0.24, 6.112], [2.362, 7.375, 8.782], [4.666, 7.961, 9.733], [3.409, 8.318, 12.109], [8.092, 7.309, 8.3], [8.35, 1.662, 9.453], [4.352, 3.46, 12.129], [6.745, 2.813, 11.232], [3.715, 9.208, 7.557], [5.967, 3.629, 12.386], [8.481, 8.886, 10.433], [5.203, 6.975, 5.915], [7.672, 6.851, 13.712], [8.313, 3.641, 7.884], [1.073, 1.619, 10.983], [0.719, 0.115, 11.498], [0.012, 2.103, 7.909], [10.39, 7.128, 9.699], [4.516, 6.73, 7.355], [3.172, 1.799, 6.035], [5.078, 5.465, 5.29], [3.427, 1.845, 7.646], [3.777, 5.874, 11.107], [10.208, 3.617, 9.841], [3.462, 0.288, 5.479], [4.916, 3.97, 7.602], [7.742, 9.533, 13.143], [4.409, 4.875, 14.686], [9.313, 2.744, 8.777], [9.718, 5.707, 18.056], [0.502, 9.185, 8.217], [7.745, 7.47, 16.789], [4.366, 3.996, 20.951], [1.889, 2.24, 22.709], [4.698, 5.745, 22.763], [9.948, 2.238, 22.763], [1.889, 5.743, 22.71], [0.393, 9.05, 18.839], [7.08, 3.845, 18.255], [3.255, 9.242, 21.236], [7.138, 9.244, 22.707], [5.843, 7.491, 22.337], [0.591, 3.987, 22.338], [4.365, 0.493, 20.952], [1.838, 7.493, 20.75], [0.59, 7.489, 22.337], [9.116, 4.43, 17.257], [8.32, 2.246, 19.118], [0.594, 0.488, 22.339], [8.506, 9.241, 21.236], [9.822, 8.698, 15.385], [3.054, 3.684, 17.08], [9.618, 0.49, 20.951], [9.353, 9.008, 17.413], [7.088, 7.489, 20.75], [5.488, 8.747, 15.281], [1.889, 9.24, 22.709], [5.731, 2.396, 18.479], [7.14, 5.744, 22.71], [7.786, 10.073, 16.469], [7.972, 9.283, 18.951], [2.018, 3.922, 18.715], [6.383, 4.306, 16.335], [4.734, 2.313, 15.527], [1.726, 7.434, 18.684], [9.705, 2.327, 17.059], [3.254, 5.744, 21.236], [5.84, 0.491, 22.338], [4.697, 9.241, 22.763], [7.136, 2.24, 22.708], [0.902, 7.442, 15.318], [4.051, 9.119, 16.708], [9.948, 5.739, 22.761], [1.838, 3.992, 20.753], [2.722, 8.865, 14.698], [8.505, 2.238, 21.237], [8.505, 5.739, 21.236], [4.695, 2.245, 22.764], [5.03, 7.863, 17.832], [2.667, 0.387, 16.965], [5.23, 0.103, 17.512], [9.616, 3.987, 20.952], [3.035, 2.088, 19.157], [3.255, 2.244, 21.236], [7.088, 0.491, 20.752], [10.276, 0.351, 17.329], [5.84, 3.993, 22.339], [7.08, 0.717, 18.176], [7.085, 3.993, 20.753], [6.037, 5.489, 18.679], [1.838, 0.494, 20.751], [9.616, 7.49, 20.949], [6.734, 7.306, 18.587], [0.585, 5.4, 18.822], [3.004, 5.795, 19.122], [4.102, 1.896, 17.35], [7.731, 2.078, 16.789], [4.366, 7.493, 20.949], [9.948, 9.239, 22.762], [1.459, 0.353, 18.649], [10.325, 7.077, 17.341], [7.449, 8.696, 15.038], [2.894, 9.198, 19.02], [0.032, 2.408, 15.363], [10.461, 5.678, 12.797], [9.626, 0.175, 11.787], [4.646, 6.975, 14.208], [8.755, 2.239, 13.925], [1.428, 4.971, 8.948], [2.437, 7.574, 16.798], [0.657, 2.429, 18.484], [1.088, 0.426, 15.175], [1.885, 3.913, 15.064], [4.33, 5.657, 17.173], [8.309, 5.396, 15.353]]}, "structure_after_r2SCAN": {"cell_angstrom": [10.5, 10.5, 28.0], "elements": "Si Si O O O O Si Si O Si Si Si O O Si O O O O O Si Si Si O Si Si O O Si Si O Si O O O O O Si Si O O O O O O O O O O O Si O Si O O O Si O O O Si O O O O O O O O Si Si O O O O O O O O Hf Hf O Hf Hf O O Hf O O Hf Hf O O O Hf O O O O O O O Hf O O Hf Hf Hf Hf O O Hf Hf O O O Hf Hf O O O O O O Hf O O Hf Hf O O O O Hf O O Hf O O O Hf O Hf O O Na O Na Na Na O O Na Na Na Na", "tags": "010100010111011111010101011000001110111100011011101101011010000110011010122222112222222112211212121211111112222112212221112122121212211111221111111111111111", "positions_angstrom": [[0.085, 1.847, 6.308], [1.031, 8.23, 9.371], [5.733, 1.923, 8.97], [1.788, 4.044, 11.402], [9.48, 2.924, 5.676], [9.494, 8.159, 6.247], [8.336, 3.964, 6.303], [2.215, 8.519, 13.096], [6.788, 7.422, 6.018], [3.396, 4.166, 11.167], [6.902, 1.575, 10.106], [5.544, 3.255, 15.114], [6.843, 3.628, 5.729], [1.095, 7.378, 13.05], [4.434, 7.28, 11.214], [6.544, 2.903, 13.765], [6.323, 4.983, 12.155], [9.96, 3.272, 12.492], [8.656, 5.58, 6.199], [1.592, 10.052, 12.861], [0.212, 9.227, 6.599], [0.442, 3.015, 11.326], [4.4, 2.756, 8.575], [8.679, 5.441, 18.956], [8.275, 7.118, 6.679], [8.742, 7.345, 9.812], [1.172, 9.285, 10.56], [4.267, 8.167, 5.236], [3.259, 9.254, 5.986], [3.869, 7.798, 8.355], [1.657, 8.867, 5.875], [5.261, 3.991, 5.99], [6.947, 0.196, 10.946], [8.153, 6.282, 10.877], [0.635, 5.241, 14.807], [4.216, 2.88, 5.364], [5.874, 7.373, 11.93], [8.136, 9.806, 11.688], [7.132, 6.35, 12.195], [3.519, 3.538, 9.66], [1.594, 2.156, 5.758], [10.28, 0.24, 6.112], [2.362, 7.375, 8.782], [4.696, 7.873, 9.717], [3.416, 8.217, 12.016], [8.092, 7.309, 8.3], [8.356, 1.606, 9.376], [4.374, 3.282, 12.075], [6.798, 2.756, 11.164], [3.715, 9.208, 7.557], [5.986, 3.449, 12.372], [8.504, 8.772, 10.463], [5.203, 6.975, 5.915], [7.869, 6.575, 13.585], [8.313, 3.641, 7.884], [1.064, 1.501, 11.072], [0.693, -0.002, 11.581], [0.012, 2.103, 7.909], [10.393, 7.068, 9.642], [4.516, 6.73, 7.355], [3.172, 1.799, 6.035], [5.078, 5.465, 5.29], [3.427, 1.845, 7.646], [3.783, 5.76, 11.115], [10.208, 3.547, 9.884], [3.462, 0.288, 5.479], [4.916, 3.97, 7.602], [7.709, 9.311, 13.125], [4.533, 4.404, 14.653], [9.313, 2.744, 8.777], [9.879, 5.155, 17.918], [0.502, 9.185, 8.217], [7.859, 6.966, 16.665], [4.536, 3.416, 20.84], [2.059, 1.661, 22.598], [4.868, 5.166, 22.652], [10.118, 1.659, 22.653], [2.059, 5.164, 22.599], [0.564, 8.489, 18.727], [7.236, 3.304, 18.2], [3.425, 8.663, 21.125], [7.308, 8.665, 22.597], [6.013, 6.912, 22.227], [0.762, 3.408, 22.228], [4.536, -0.086, 20.841], [2.008, 6.914, 20.64], [0.761, 6.91, 22.226], [9.28, 3.897, 17.098], [8.489, 1.694, 19.015], [0.764, -0.091, 22.228], [8.676, 8.662, 21.125], [9.94, 8.228, 15.305], [3.197, 3.133, 16.962], [9.788, -0.089, 20.84], [9.503, 8.474, 17.338], [7.258, 6.91, 20.64], [5.557, 8.225, 15.241], [2.059, 8.661, 22.598], [5.876, 1.872, 18.401], [7.31, 5.165, 22.6], [7.906, 9.572, 16.44], [8.127, 8.703, 18.87], [2.18, 3.359, 18.613], [6.521, 3.805, 16.282], [4.92, 1.797, 15.424], [1.883, 6.856, 18.578], [9.834, 1.791, 16.963], [3.425, 5.166, 21.125], [6.011, -0.088, 22.228], [4.867, 8.662, 22.652], [7.306, 1.661, 22.597], [1.039, 7.004, 15.219], [4.162, 8.599, 16.757], [10.119, 5.16, 22.65], [2.008, 3.413, 20.642], [2.737, 8.453, 14.618], [8.675, 1.659, 21.126], [8.676, 5.16, 21.125], [4.865, 1.666, 22.653], [5.187, 7.323, 17.802], [2.807, -0.132, 16.881], [5.372, -0.422, 17.467], [9.786, 3.408, 20.841], [3.19, 1.525, 19.041], [3.425, 1.665, 21.125], [7.258, -0.088, 20.641], [10.412, -0.184, 17.249], [6.01, 3.414, 22.229], [7.217, 0.183, 18.135], [7.256, 3.414, 20.642], [6.195, 4.946, 18.617], [2.008, -0.085, 20.64], [9.786, 6.911, 20.838], [6.894, 6.754, 18.508], [0.743, 4.833, 18.677], [3.156, 5.23, 19.005], [4.262, 1.363, 17.248], [7.86, 1.547, 16.715], [4.537, 6.914, 20.838], [10.118, 8.66, 22.652], [1.598, -0.175, 18.555], [10.464, 6.535, 17.21], [7.502, 8.283, 15.006], [3.067, 8.627, 18.86], [0.144, 1.888, 15.254], [10.189, 5.55, 12.817], [9.595, 0.072, 11.847], [4.502, 6.529, 14.235], [8.818, 1.896, 13.892], [1.306, 5.142, 9.277], [2.603, 7.014, 16.672], [0.804, 1.881, 18.376], [1.177, -0.081, 15.18], [1.959, 3.413, 14.973], [4.482, 5.134, 17.107], [8.314, 5.002, 15.31]]}, "run_times": ["melt and quench of 2 cells with the learned potential PET-MAD, 64 runs (156 atoms): 2,113 to 5,849 s each on 4 vCPUs (AMD EPYC, Intel Xeon).", "r²SCAN relaxation, 127 runs (156 atoms): 108 to 734 s each on 16 vCPUs (AMD EPYC, Intel Xeon).", "HSE06 single point, 4 runs (156 atoms): 373 to 751 s each on 16 vCPUs (AMD EPYC, Intel Xeon)."]}